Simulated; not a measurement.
{"formula": "Ba4TiSb4", "space_group": "P4_2/nmc", "property": "point defect", "of": {"defect": "Nb on Ti's site"}, "method": {"name": "HSE06 supercell at one k-point, with the atoms held where r²SCAN+rVV10 left them after a search in PBEsol, and corrected for its size", "program": "VASP 6.6.1, with our DFT code for the band gap and the permittivities, and pydefect 0.10.1 for the correction"}, "notes": ["Charges from +1 to −1 were calculated, in a supercell of 54 atoms whose images lie 10.0 Å apart. There, at one mean-value k-point, away from Γ, VASP relaxed nine defect structures with PBEsol, and then, with r²SCAN+rVV10, the best at each charge that the defect held. A relaxation stops, often at its first step in the second functional, once it is predicted to gain under 4 meV more in the first or 8 meV in the second, and that gain is counted. One that runs out of steps may have up to 50 meV left. The size correction (after Kumagai and Oba) uses a static permittivity of 16.5 to 17.0 by axis.", "Only the nearest neighbours are listed, so longer bonds may be left out.", "The remaining notes are on the crystal's structure and ground state.", "Without spin–orbit coupling, a narrow gap in r²SCAN+rVV10 of a compound of Sb, Te, Hg or Tl can be too wide as well as too narrow.", "With spin–orbit coupling a gap in r²SCAN+rVV10 is usually too narrow, so it needn't be nearer the real one than the gap without."], "caution": "Some of these results are doubtful; see the notes after them.", "values": {"host_band_gap_eV": 1.09, "stable_charges": [1, 0], "transition_levels": [{"charges": "+1/0", "above_valence_band_eV": 0.92, "below_conduction_band_eV": 0.17}]}, "structure": {"origin_choice": 2, "cell": {"a": 9.975, "c": 7.267}, "sites": [["Ba", "8g", 0.25, 0.0228, 0.5653], ["Ti", "2a", 0.75, 0.25, 0.75], ["Sb", "8g", 0.25, 0.5249, 0.0484]], "relaxed_in": "r²SCAN+rVV10", "starting_structure": "a calculated one from the Alexandria database"}, "ground_state": {"method": "r²SCAN+rVV10", "program": "our DFT code", "energy_above_hull_meV_per_atom": 17, "magnetic_order": "none"}, "notes_on_the_results": {"notes": ["VASP then ran HSE06 on four of the defect's structures and on the perfect cell, with the atoms held. Those are the states that were stable in r²SCAN or might become so, with any other spin that lay lowest in PBEsol but that neither of the two could hold, and the hybrid hasn't tested any other charge. The valence-band top is the perfect cell's highest level, moved by r²SCAN's step from its k-point to the true top, and the gap of 1.1 eV is HSE06's by our DFT code. These values leave out spin–orbit coupling, which narrows the ground state's gap by 0.15 eV.", "As the Fermi level rises through the gap, the defect's charge goes from +1 to 0. (+1/0) lies 0.92 eV above the valence-band top and 0.17 eV below the conduction-band bottom. No negative state was found to be stable in the gap (though the crossing (0/−1) lies only 0.34 eV inside the conduction band).", "Counting from the valence-band top, the study from r²SCAN+rVV10's energies, in the same gap, has (+1/0) at 0.88 eV.", "At a charge of +1, it has 4 Sb at 2.68 Å, where Ti had 4 Sb at 2.68 Å. At a charge of 0, with one unpaired electron and 77% of the atoms' spin on one Nb, it has 4 Sb at 2.71 Å, where Ti had 4 Sb at 2.68 Å.", "Where Nb has a partly filled d or f shell, its levels are less sure, since its structures and spins come from semilocal functionals, and a hybrid too can misplace such a shell. At a charge of −1 the extra electrons spread widely from each of the search's usual starting structures that settled in PBEsol, whose conduction band lies too low. So three distorted starting structures were relaxed again at a k-point where that band lies 0.11 eV higher. None gave a settled structure with those electrons localised in the gap. A DX centre isn't ruled out.", "The remaining notes are on the crystal's structure and ground state.", "Another structure of this formula, one built by analogy with a form of Ba₄TiAs₄, in space group P-43n, lies 17 meV per atom below the crystal."], "on_the_method": {"known_error": "Twenty donors' levels were 0.13 eV from measured ones on average, but the eight deeper than 0.1 eV were 0.3 off and the worst 1.2."}}, "run_times": {"this_property": ["Our DFT code, r²SCAN single point, 2 runs (18 atoms): 16 s (16 k-points) and 27 s (54 k-points) on 4 vCPUs (AMD EPYC).", "Our DFT code, r²SCAN single point with band energies, 3 runs (18 atoms, 54 k-points): from 12 s (bands at 9 k-points) to 19 s (bands at 38 k-points) on 16 vCPUs (AMD EPYC), summing to 43 s.", "Our DFT code, HSE06 single point with band energies (18 atoms, 36 k-points, bands at 5 k-points): 5.9 min on 32 vCPUs (Intel Xeon).", "Our DFT code, r²SCAN single point with band energies (18 atoms, 36 k-points, bands at 4 k-points): 32 s on 4 vCPUs (Intel Xeon).", "Our DFT code, r²SCAN DFPT Γ-point phonons, permittivity and Born charges with their ground state (18 atoms, 54 k-points, further k-points of its own for the field's response): 1.8 min on 16 vCPUs (AMD EPYC).", "pydefect, finite-size charge corrections, 15 runs: 2 to 5 s each on 4 vCPUs, summing to 40 s.", "Its runs, timed or not, include those on the perfect crystal, and the semilocal search for the defect's structures."]}}